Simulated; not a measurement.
{"formula": "SrAgSn4", "space_group": "P2_1/m", "property": "relaxed structure and formation energy", "method": {"name": "r²SCAN", "program": "dft", "known_error": "On alloys and other crystals with few anions or none in our tests, it missed measured formation enthalpies by 0.05 eV per atom and volumes by 1.5% on average. Its competing phases and elements may have used any of our builds. Put on one zero, their energies agreed within 0.13 meV per atom in nine of ten, but about one magnetic run in fifty ended in another state."}, "notes": ["The values with spin–orbit coupling rest on a further run, with no atom moved. All the others leave it out.", "The hull is built from a list of measured and predicted phases of these elements, in the same method. Most of those were relaxed by a learned potential and then loosely by DFT, which in a few left the potential's cell as it was.", "In our tests the cohesive energies of 22 transition metals missed by 0.4 eV per atom on average, and a compound carries its elements' errors in proportion.", "The states at the Fermi level are averaged over about 0.1 eV.", "A label such as Sn1 counts that element's sites, in the structure's order.", "The formation energy is relative to fcc Sr (ferromagnetic in r²SCAN, unlike the real metal; the moments lower that metal by about 8 meV per Sr atom), fcc Ag and grey Sn.", "Our list of phases has no other structure of this formula, so none was compared.", "r²SCAN puts grey tin, the reference for Sn, about 0.1 eV per atom too far below white tin, the metal (against the real difference in Mehl et al., arXiv:2010.07168). So a metal's formation energy can be about 0.1 eV too high for each Sn atom, as our fit to measured intermetallics also finds, with a wide scatter. That changes its energy above the hull only where elemental Sn is a competing phase."], "structure": {"cell": {"a": 4.784, "b": 7.285, "c": 9.698, "beta": 103.57}, "sites": [["Sr", "2e", 0.3837, 0.25, 0.7634], ["Ag", "2e", 0.7087, 0.25, 0.4325], ["Sn", "2a", 0, 0, 0], ["Sn", "2e", 0.5628, 0.25, 0.1295], ["Sn", "4f", 0.1769, 0.0442, 0.3634]], "relaxed_in": "r²SCAN", "before_relaxation": {"source": "a calculated one from the Alexandria database", "space_group": "P2_1/m", "cell": {"a": 4.865, "b": 7.348, "c": 9.615, "beta": 103.83}, "sites": [["Sr", "2e", 0.3763, 0.25, 0.7578], ["Ag", "2e", 0.7149, 0.25, 0.4358], ["Sn", "2a", 0, 0, 0], ["Sn", "2e", 0.5623, 0.25, 0.1268], ["Sn", "4f", 0.1795, 0.0448, 0.3602]]}}, "values": {"formation_energy_eV_per_atom": -0.192, "energy_above_hull_meV_per_atom": 117, "cohesive_energy_eV_per_atom": 3.14, "band_gap_eV": 0.0, "states_at_fermi_level_per_eV_per_atom": 0.4, "unenhanced_sommerfeld_coefficient_mJ_per_K2_per_mol_of_atoms": 0.94, "density_g_per_cm3": 6.78, "volume_Å3_per_atom": 27.38, "magnetic_order": "none", "formation_energy_with_spin_orbit_eV_per_atom": -0.191, "band_gap_with_spin_orbit_eV": 0.0, "states_at_fermi_level_with_spin_orbit_per_eV_per_atom": 0.4, "dimensions_of_bonding": 3, "is_polar": false, "nearest_neighbours_Å": {"Ag–Sn": 2.86, "Sn–Sn": 3.0, "Sr–Sn": 3.43}, "neighbours": {"Sr": "13 Sn at 3.43 to 4.06 Å and 4 Ag (1 at 3.88, 1 at 3.98 and 2 at 4.08 Å)", "Ag": "7 Sn at 2.86 to 2.90 Å and 4 Sr (1 at 3.88, 1 at 3.98 and 2 at 4.08 Å)", "Sn1": "8 Sn at 3.24 to 3.64 Å and 4 Sr (2 at 3.73 and 2 at 3.76 Å)", "Sn2": "1 Ag at 2.86 Å, 8 Sn at 3.24 to 3.59 Å and 3 Sr (1 at 3.45 and 2 at 3.78 Å) [distorted cuboctahedron]", "Sn3": "3 Ag (1 at 2.88, 1 at 2.89 and 1 at 2.90 Å), 6 Sn (1 at 3.00 and 5 at 3.44 to 3.63 Å) and 3 Sr (2 at 3.43 and 1 at 4.06 Å)"}, "lowest_mixture_of_other_formulas": [{"formula": "SrAg2Sn2", "space_group": "I4/mmm", "share_of_atoms": 0.417, "formation_energy_eV_per_atom": -0.381, "structure_is_from": "the Materials Project"}, {"formula": "Sn", "share_of_atoms": 0.333}, {"formula": "SrSn2", "space_group": "P6_3mc", "share_of_atoms": 0.25, "formation_energy_eV_per_atom": -0.604, "structure_is_by_analogy": true}], "energy_above_that_mixture_meV_per_atom": 117}, "notes_on_the_results": {"notes": ["DFT reaches this structure both by itself and after a learned potential has taken the relaxation's first steps. No distortion of lower symmetry was looked for, except any that an order of spins or orbitals brings, so the crystal may be unstable against one.", "No moments survive from a start with parallel spins."]}, "run_times": {"relaxation_and_ground_state": ["The learned potential PET-MAD, first guess at the structure, which DFT may not use (12 atoms): 12 s on 4 vCPUs (AMD EPYC).", "r²SCAN single point, 3 runs (12 atoms): from 22 s (108 k-points, light settings) to 32 s (36 k-points, spin-polarised) on 4 vCPUs (Intel Xeon), summing to 85 s.", "r²SCAN single point (12 atoms, 108 k-points, spin-polarised, light settings): 16 s on 16 vCPUs (Intel Xeon).", "r²SCAN relaxation, 3 runs (12 atoms): from 8 s (54 k-points, 4 steps) to 33 s (300 k-points, 6 steps) on 16 vCPUs (AMD EPYC), summing to 68 s.", "r²SCAN single point with band energies (12 atoms, 144 k-points, bands at 218 k-points): 48 s on 16 vCPUs (Intel Xeon).", "r²SCAN single point with density of states (12 atoms, 72 k-points, 576-point k-mesh for the density of states): 25 s on 16 vCPUs (Intel Xeon).", "r²SCAN+SOC single point with density of states (12 atoms, 72 k-points, 576-point k-mesh for the density of states): 69 s on 16 vCPUs (AMD EPYC).", "Together these used 67 vCPU-minutes."]}}